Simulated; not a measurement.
{"fragment": "CH3C(C)CH3", "formula": "C4H6", "face": "Ru(10-11)", "about": "Part of a network of reactions for the thermal atomic layer deposition of Ru on itself. The slab was cut from the crystal at rev-vdW-DF2's lattice (a = 2.711, c = 4.276 Å), and is 6.5 Å thick, with its lowest 50% of atoms held. In rev-vdW-DF2 its surface energy is 10% above that of the lowest face that was tried, (0001). In rev-vdW-DF2's tests of this slab with Cl, CO and an adatom, a finer k-mesh than the energies' moved an energy of adsorption by up to 0.02 eV (1.0%), a wider cell (where the site was the same) by 0.008 eV (0.4%), and more held layers by 0.09 eV (4.8%), where the percentages are of those energies' mean size.", "method": "Plane-wave PAW DFT. rev-vdW-DF2 made the structures and vibrations, from starts that learned potentials proposed, and r²SCAN+rVV10, optB88-vdW and RPBE are single points on those structures. optB88-vdW is close kin to rev-vdW-DF2, so their agreement shows little, and RPBE has no dispersion, so it binds large fragments too weakly. A star marks what is adsorbed. Each fragment is alone in its cell on a clean face, where a film that grows is crowded and rough. Energies are electronic, with no zero-point energy unless they say so. The slab is Ru56, with its lowest 28 atoms held, in a cell of 0.93 nm² by 22.5 Å, with a dipole correction. Its k-mesh is 2×2 shifted for structures and 3×3 for energies, which are extrapolated from a Gaussian smearing of 0.2 eV. Each energy had a search for lower electronic states. rev-vdW-DF2's also tested for a magnet, and the other methods have spin only where it found one. Free molecules and solids were relaxed in rev-vdW-DF2 too, in cells and meshes of their own, and each method has one cutoff for them and the slab. Atoms count as bonded within 1.22 times the sum of their covalent radii plus 0.1 Å, and hollows of different stacking aren't told apart. Wavenumbers are with the slab held still, so by the reduced mass the stretch of a bond to one of its atoms is too low, by up to about half where that atom is much the lighter.", "search": "The learned potential PET-MAD relaxed 112 starts, which were made by docking it at random sites. It then tried 64 changes to the lowest. Another learned potential relaxed 144 more starts. DFT relaxed 4 of the proposed structures.", "known_errors": ["Against 9 binding energies of H, O and small molecules on Ru, Rh and Ir, derived from measurements, the mean absolute error was 0.33 eV (29% of the mean size) in rev-vdW-DF2, 0.49 (43%) in r²SCAN+rVV10, 0.33 (29%) in optB88-vdW and 0.29 (25%) in RPBE. In rev-vdW-DF2, all of them were too strong. RPBE's error is mostly that of NH₃ and two alkanes, which it binds too weakly or not at all. In rev-vdW-DF2, 7 differences between them of over 0.2 eV (0.61 on average) were 25% off, and 100% had the right sign. So rev-vdW-DF2 missed our pass mark (0.2 eV and 25%, with differences under 50% off and 85% right in sign). Trends between faces are barely tested. No measured case had a halogen, a precursor or a large ligand, or was on Mo or a compound.", "A random 75 early fragments were searched again, about three times as hard and from another seed. In rev-vdW-DF2 that found a state over 0.1 eV lower (3% of a mean formation energy) in 6 of them, by at most 0.8 eV. The larger ones among them had had about 50 to 65 starts on PET-MAD, where later ones have 112."], "formation_energy_eV": {"reaction": "4 CH4(g) → CH3C(C)CH3* + 5 H2(g)", "rev-vdW-DF2": 2.06, "r²SCAN+rVV10": 2.32, "optB88-vdW": 2.14, "RPBE": 3.48, "range": "1.42 eV, 57% of their mean size (0.26 eV without RPBE)", "signs": "agree"}, "in_rev-vdW-DF2": {"bonded": "C to 4 Ru; C to 1 Ru", "bonds_to_the_slab_Å": {"C1–Ru(s)": [2.13, 2.13, 2.15, 2.21], "C2–Ru(s)": [2.33]}, "own_bonds_Å": {"C1–C2": 1.42, "C2–C3": 1.51, "C2–C7": 1.51}, "bader_charge_e": -0.54, "bader_charges_e": {"C1": -0.57, "C2": -0.06, "C3": 0.02, "C7": 0.02}, "work_function_eV": {"clean": 5.2, "with_it": 4.59}, "d_band_centre_of_the_bonded_atoms_when_clean_eV": -1.38, "largest_move_of_a_slab_atom_Å": 0.12, "wavenumbers_cm-1": "72 98 117 169 197 207 248 362 411 475 514 794 910 941 1012 1015 1155 1307 1338 1358 1383 1404 1409 1438 2883 2890 2936 2949 2985 2986", "poses_and_their_eV_above_it_on_the_structures_mesh": [["C to 4 Ru; C to 1 Ru", 0.0], ["C to 4 Ru; C to 1 Ru", 0.02], ["C to 3 Ru; C to 1 Ru", 0.08], ["C to 3 Ru; C to 1 Ru", 0.15]], "structure_Å": "C1 0.00 0.00 0.91; C2 -0.48 0.61 2.11; C3 0.36 1.60 2.89; H4 1.14 2.08 2.27; H5 0.86 1.08 3.72; H6 -0.27 2.40 3.32; C7 -1.52 -0.07 2.96; H8 -1.02 -0.60 3.80; H9 -2.23 0.65 3.39; H10 -2.11 -0.82 2.40; Ru(s) 1.29 -1.29 -0.21; Ru(s) 1.30 1.36 -0.25; Ru(s) -1.36 -1.38 0.03; Ru(s) -1.36 1.42 0.11"}, "run_times": ["a search for a fragment's poses with the learned potential PET-MAD (66 atoms): 385 s on 16 vCPUs (Intel Xeon).", "relaxations with a learned potential, and not DFT (66 atoms): 21 s on one shared H100.", "rev-vdW-DF2 relaxation of a slab, 5 runs (56 to 66 atoms): 27 to 273 s each on 16 vCPUs (AMD EPYC, Intel Xeon).", "rev-vdW-DF2 single point on a slab, with a search for lower electronic states, 3 runs (56 to 66 atoms): 19 to 218 s each on 16 vCPUs (AMD EPYC).", "r²SCAN+rVV10 single point on a slab, with a search for lower electronic states, 2 runs (56 to 66 atoms): 134 to 140 s each on 16 vCPUs (AMD EPYC).", "optB88-vdW single point on a slab, with a search for lower electronic states, 2 runs (56 to 66 atoms): 42 to 45 s each on 16 vCPUs (AMD EPYC).", "RPBE single point on a slab, with a search for lower electronic states, 2 runs (56 to 66 atoms): 26 to 65 s each on 16 vCPUs (AMD EPYC, Intel Xeon).", "rev-vdW-DF2 force constants of an adsorbate by finite differences in the DFT code, 2 runs (66 atoms): 472 to 962 s each on 16 vCPUs (Intel Xeon)."]}